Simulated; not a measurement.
{"formula": "Sr2Mn(BO3)2", "space_group": "C2/m", "property": "infrared spectrum", "method": {"name": "r²SCAN+U (U = 1.7 eV on Mn), from the harmonic vibrations at Γ and the Born charges, with those charges from Berry phases, and with the electronic permittivity in HSE06", "program": "dft", "known_error": "In our tests of r²SCAN on 200 measured infrared and Raman lines of 41 crystals, half of the frequencies were within 1.6% and nine in ten within 7%, soft ones worst, but no intensity was compared with a measurement; none of those tests was on a magnet."}, "notes": ["In our tests HSE06's electronic permittivity was 5% below the measured one in MnO, and 7 to 25% below PBEsol+U's in four oxides.", "By symmetry, the optical modes are 9Ag + 6Bg, seen in Raman spectra alone; and 6Au + 9Bu, seen in infrared spectra alone.", "Only a few kinds of bond are examined in naming a mode's motion, so it may also stretch others.", "The magnetic order has less symmetry than the atoms, and the modes are averaged over its domains, so any splitting that it causes is left out.", "The lines are at their harmonic, transverse frequencies. Stability away from Γ wasn't calculated. Intensities are areas, averaged over directions and for a mole of the formula as it's written. A relative one has the largest as 100, and is null where symmetry forbids the line. Brackets give the direction of the field that is absorbed. Only the main shares of the kinetic energy are given.", "The remaining notes are on the crystal's structure and ground state.", "In our tests on oxides of divalent Mn or Ni, the gap in r²SCAN with a U was mostly too narrow, by up to 1.8 eV.", "r²SCAN+U can choose the wrong magnetic order, or give one to a crystal that really has none."], "caution": "Some of these results are doubtful; see the notes after them.", "values": {"infrared_active_lines": 15, "strongest_line_cm-1": 1258, "its_intensity_km_per_mol": 2580, "total_intensity_km_per_mol": 7904, "highest_polar_longitudinal_frequency_cm-1": 1384, "lines": [{"frequency_cm-1": 110, "symmetry": "Bg", "relative_intensity": null, "raman_active": true, "kinetic_energy": "Sr 64%, O 34%"}, {"frequency_cm-1": 125, "symmetry": "Ag", "relative_intensity": null, "raman_active": true, "kinetic_energy": "Sr 82%, O 15%"}, {"frequency_cm-1": 148, "symmetry": "Au (∥ b)", "relative_intensity": 8, "raman_active": false, "kinetic_energy": "Sr 43%, O 35%, Mn 19%"}, {"frequency_cm-1": 148, "symmetry": "Ag", "relative_intensity": null, "raman_active": true, "kinetic_energy": "Sr 82%"}, {"frequency_cm-1": 156, "symmetry": "Bg", "relative_intensity": null, "raman_active": true, "kinetic_energy": "O 61%, Sr 35%"}, {"frequency_cm-1": 156, "symmetry": "Bu (⊥ b)", "relative_intensity": 11, "raman_active": false, "kinetic_energy": "Sr 44%, O 32%, Mn 19%"}, {"frequency_cm-1": 174, "symmetry": "Bu (⊥ b)", "relative_intensity": 3, "raman_active": false, "kinetic_energy": "Mn 67%, Sr 27%"}, {"frequency_cm-1": 188, "symmetry": "Au (∥ b)", "relative_intensity": 2, "raman_active": false, "kinetic_energy": "O 63%, Mn 33%", "motion": "turns BO₃ groups"}, {"frequency_cm-1": 200, "symmetry": "Bg", "relative_intensity": null, "raman_active": true, "kinetic_energy": "O 95%", "motion": "turns BO₃ groups"}, {"frequency_cm-1": 209, "symmetry": "Bu (⊥ b)", "relative_intensity": 28, "raman_active": false, "kinetic_energy": "O 58%, Sr 26%", "motion": "shifts BO₃ groups"}, {"frequency_cm-1": 210, "symmetry": "Ag", "relative_intensity": null, "raman_active": true, "kinetic_energy": "O 61%, Sr 33%"}, {"frequency_cm-1": 237, "symmetry": "Au (∥ b)", "relative_intensity": 16, "raman_active": false, "kinetic_energy": "O 72%, Mn 21%"}, {"frequency_cm-1": 243, "symmetry": "Bg", "relative_intensity": null, "raman_active": true, "kinetic_energy": "O 93%", "motion": "turns BO₃ groups"}, {"frequency_cm-1": 245, "symmetry": "Bu (⊥ b)", "relative_intensity": 6, "raman_active": false, "kinetic_energy": "O 55%, Mn 40%"}, {"frequency_cm-1": 258, "symmetry": "Ag", "relative_intensity": null, "raman_active": true, "kinetic_energy": "O 89%"}, {"frequency_cm-1": 284, "symmetry": "Bu (⊥ b)", "relative_intensity": 12, "raman_active": false, "kinetic_energy": "O 62%, Mn 35%", "motion": "stretches Mn–O"}, {"frequency_cm-1": 326, "symmetry": "Au (∥ b)", "relative_intensity": 7, "raman_active": false, "kinetic_energy": "O 89%", "motion": "turns BO₃ groups"}, {"frequency_cm-1": 334, "symmetry": "Ag", "relative_intensity": null, "raman_active": true, "kinetic_energy": "O 83%, B 17%", "motion": "shifts BO₃ groups"}, {"frequency_cm-1": 566, "symmetry": "Au (∥ b)", "relative_intensity": 0, "raman_active": false, "kinetic_energy": "O 90%", "motion": "bends BO₃ groups"}, {"frequency_cm-1": 571, "symmetry": "Bg", "relative_intensity": null, "raman_active": true, "kinetic_energy": "O 92%", "motion": "bends BO₃ groups"}, {"frequency_cm-1": 592, "symmetry": "Ag", "relative_intensity": null, "raman_active": true, "kinetic_energy": "O 92%", "motion": "bends BO₃ groups"}, {"frequency_cm-1": 609, "symmetry": "Bu (⊥ b)", "relative_intensity": 1, "raman_active": false, "kinetic_energy": "O 91%", "motion": "bends BO₃ groups"}, {"frequency_cm-1": 727, "symmetry": "Bu (⊥ b)", "relative_intensity": 13, "raman_active": false, "kinetic_energy": "B 82%, O 18%", "motion": "bends BO₃ groups"}, {"frequency_cm-1": 777, "symmetry": "Ag", "relative_intensity": null, "raman_active": true, "kinetic_energy": "B 79%, O 21%", "motion": "bends BO₃ groups"}, {"frequency_cm-1": 931, "symmetry": "Bu (⊥ b)", "relative_intensity": 0, "raman_active": false, "kinetic_energy": "O 100%", "motion": "stretches B–O symmetrically"}, {"frequency_cm-1": 939, "symmetry": "Ag", "relative_intensity": null, "raman_active": true, "kinetic_energy": "O 100%", "motion": "stretches B–O symmetrically"}, {"frequency_cm-1": 1187, "symmetry": "Bg", "relative_intensity": null, "raman_active": true, "kinetic_energy": "B 75%, O 25%", "motion": "stretches B–O antisymmetrically"}, {"frequency_cm-1": 1213, "symmetry": "Au (∥ b)", "relative_intensity": 97, "raman_active": false, "kinetic_energy": "B 77%, O 23%", "motion": "stretches B–O antisymmetrically"}, {"frequency_cm-1": 1252, "symmetry": "Ag", "relative_intensity": null, "raman_active": true, "kinetic_energy": "B 75%, O 25%", "motion": "stretches B–O antisymmetrically"}, {"frequency_cm-1": 1258, "symmetry": "Bu (⊥ b)", "relative_intensity": 100, "raman_active": false, "kinetic_energy": "B 75%, O 25%", "motion": "stretches B–O antisymmetrically"}]}, "structure": {"cell": {"a": 9.175, "b": 5.186, "c": 6.234, "beta": 118.79}, "sites": [["Sr", "4i", 0.2074, 0, 0.6875], ["Mn", "2a", 0, 0, 0], ["B", "4i", 0.4449, 0, 0.2434], ["O", "4i", 0.2765, 0, 0.1573], ["O", "8j", 0.0322, 0.2708, 0.283]], "relaxed_in": "r²SCAN+U (U = 1.7 eV on Mn)", "starting_structure": "a calculated one from the Open Quantum Materials Database"}, "ground_state": {"method": "r²SCAN+U", "program": "dft", "energy_above_hull_meV_per_atom": 0, "magnetic_order": "antiferromagnetic"}, "notes_on_the_results": {"notes": ["The second strongest line, at 1213 cm⁻¹, is 97% as strong as the strongest, so a small error could make them change places.", "The Born charges, as means over directions and each element's atoms, are 2.53 for Sr, 2.41 for Mn, 2.03 for B and −1.92 for O. A line's dipole needn't follow from the mean Born charges, since their principal values run from 0.58 to 2.75 for B and from −2.79 to −1.26 for O."]}, "run_times": {"this_property": ["r²SCAN+U finite-difference Γ-point phonons with their ground state (22 atoms, 48 k-points, spin-polarised): 4.8 min on 16 vCPUs (AMD EPYC).", "r²SCAN+U single point with Berry-phase polarisation, 34 runs (22 atoms, 60 k-points, spin-polarised): 9 to 24 s each on 16 vCPUs (AMD EPYC), summing to 10 min.", "HSE06 single point (22 atoms, 12 k-points, spin-polarised): 15 s on 16 vCPUs (AMD EPYC).", "HSE06 DFPT permittivity and Born charges with their ground state (22 atoms, 12 k-points, spin-polarised): 9.1 min on 16 vCPUs (AMD EPYC).", "Together these used 6.4 vCPU-hours."]}}